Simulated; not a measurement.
{"formula": "K4PaNp3O12", "space_group": "C2/m", "property": "effective masses", "method": {"name": "r²SCAN without spin–orbit coupling or phonons, as the bare bands' conductivity masses, averaged over each edge's carriers at 300 K", "program": "The DFT code and BoltzTraP2 26.3.1"}, "notes": ["A carrier's mass is the harmonic mean over directions.", "The distance to the next band is the least at one k-point, among the states within 0.1 eV of the edge.", "A density-of-states mass is that of one band with both spins which would hold as many carriers.", "The moments are held in their order, which a real crystal may have lost at 300 K. Another order, even of nearly the same energy, can halve or double a heavy mass.", "Values are capped at 50 mₑ. A heavier mass is only rough, and the interpolation's noise can make it far too light.", "The calculated cell is nearly 4 copies of a smaller one. That folds the bands, so the next band can be the same one, brought from another wavevector.", "In reality an actinide's 5f bands are much changed by spin–orbit coupling and by correlation, which are left out, so the figures for any edge that is made of them are only a rough guide.", "The remaining notes are on the crystal's structure and ground state.", "Few compounds of Pa have been made, so a missing competing phase is likelier than usual.", "A partly filled 5f shell has several states in r²SCAN, and a calculation can end in one that is up to 0.1 eV per atom above the lowest, with another gap and another ranking of the magnetic orders. An order of the 5f electrons can distort a crystal far more here than it really does: in our tests it strained a cubic one by 3.5%.", "The ground state's moments on neptunium are the spins alone, without the orbital moments that spin–orbit coupling brings. The real moments on neptunium, and their order, may be quite different, or they may vanish.", "r²SCAN puts the filled 5f levels of neptunium too high and the empty ones too low, so the real gap may be much wider than r²SCAN's, as it was by 1.5 to 2 eV in our tests of three dioxides.", "With spin–orbit coupling a gap in r²SCAN is usually too narrow, so it needn't be nearer the real one than the gap without.", "r²SCAN can choose the wrong magnetic order, or give one to a crystal that really has none."], "caution": "Some of these results are doubtful; see the notes after them.", "values": {"electron_mass_mₑ": 7.0, "electron_masses_by_direction_mₑ": {"along c": 2.7, "normal to the bc plane": 36, "along b": 36}, "electron_density_of_states_mass_mₑ": 5.8, "effective_density_of_conduction_states_at_300_K_per_cm3": 3.5e+20, "distance_to_the_next_conduction_band_of_its_spin_eV": 0.07, "distance_to_the_conduction_bottom_of_the_other_spin_eV": 0.25, "hole_mass_mₑ": 36, "hole_masses_by_direction_mₑ": {"along c": 17, "along b": "over 50", "normal to the bc plane": "over 50"}, "hole_density_of_states_mass_mₑ": 21, "effective_density_of_valence_states_at_300_K_per_cm3": 2.3e+21, "distance_to_the_next_valence_band_of_its_spin_eV": 0.29, "distance_to_the_valence_top_of_the_other_spin_eV": 0.0}, "structure": {"cell": {"a": 12.159, "b": 8.61, "c": 8.609, "beta": 134.89}, "sites": [["K", "4e", 0.25, 0.25, 0], ["K", "4f", 0.25, 0.25, 0.5], ["Pa", "2a", 0, 0, 0], ["Np", "2b", 0, 0.5, 0], ["Np", "2c", 0, 0, 0.5], ["Np", "2d", 0, 0.5, 0.5], ["O", "4g", 0, 0.258, 0], ["O", "4h", 0, 0.2348, 0.5], ["O", "4i", 0.0059, 0, 0.252], ["O", "4i", 0.2516, 0, 0.2444], ["O", "4i", 0.2581, 0, 0.7623], ["O", "4i", 0.4964, 0, 0.7331]], "relaxed_in": "r²SCAN", "starting_structure": "a calculated one from the Alexandria database"}, "ground_state": {"method": "r²SCAN", "program": "dft", "energy_above_hull_meV_per_atom": 37, "magnetic_order": "ferrimagnetic", "kind_of_order_is_decided_in_this_method": false}, "notes_on_the_results": {"notes": ["Holes: 17.1 mₑ along c, 77 along b and 88 normal to the bc plane, with a harmonic mean of 36.2. Their density-of-states mass, that of one band with both spins which would hold as many carriers as all their valleys do, is 20.5 mₑ. At the edge's own wavevector, the next band of its spin lies 0.42 eV lower. Among the states within 0.1 eV of the edge, that vertical distance falls to about 0.29 eV. The other spin's edge lies at about the same level.", "The gap of these bands, 0.60 eV, is well under HSE06's, 3.01, so their edges may be other states than the real ones, or have other shapes.", "The remaining notes are on the crystal's structure and ground state.", "The crystal's relaxation began in space group Im-3m with 20 atoms in the primitive cell, and didn't keep that symmetry.", "The magnetic order is undecided, since most of the net moment is that of Np spins, alone or in chains or layers, on which the other spins' couplings largely cancel, and no order was obtained that differs only in that these alternate.", "Against the structure on which the magnetic orders were first compared, the lowest one's relaxation shifts atoms by up to 0.13 Å."], "on_the_method": {"known_error": "We have no test on magnets or on bands as narrow as its electrons' and holes', whose masses depend strongly on the functional, and whose real carriers often hop as small polarons."}}, "run_times": {"this_property": ["r²SCAN single point with band energies, 4 runs (20 atoms, 108 k-points, spin-polarised): from 71 s (bands at 320 k-points) to 3.4 min (bands at 301 k-points) on 16 vCPUs, summing to 7.6 min.", "BoltzTraP2, band interpolation and Boltzmann transport (20 atoms, 9 bands, 316 irreducible k-points): 6 s on 4 vCPUs (AMD EPYC).", "Together these used 2.0 vCPU-hours."]}}